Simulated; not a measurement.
{"formula": "Cs2MnPo2", "space_group": "Ibam", "property": "magnetocrystalline anisotropy and orbital moments", "method": {"name": "r²SCAN with spin–orbit coupling, in the projected form, by second variation", "program": "dft", "known_error": "On insulators with first-row d³ or high-spin d⁵ ions in our tests, it missed the measured anisotropy by up to 0.35 meV per magnetic atom. On eight of those in the DFT code, second variation missed by up to 0.13 meV, which was half of that crystal's measured value, and gave the wrong sign for one with a tiny anisotropy. r²SCAN has no unique form for spins that can tilt. On 60 random magnets with small cells, in the DFT code but with older PAW data and coarser k-meshes, the spin–orbit part in its multicollinear form, which we trust less, differed from the projected form's by a median of 21%, and had the other sign for 6. In the projected form, second variation came within 10% of self-consistent runs for 56 of the 58 of those that had both."}, "notes": ["With so heavy an element, second variation can be a third off a self-consistent result.", "None of the insulators with first-row d³ or high-spin d⁵ ions that we set against measurement had a measured anisotropy over 0.3 meV per magnetic atom. Where the calculated one was larger, PBE and r²SCAN have differed by as much as a factor of two or three.", "The anisotropy is for 0 K, and includes the dipolar energy. We haven't tested the orbital moments against measurements.", "The remaining notes are on the crystal's structure and ground state.", "Nearly all the compounds of Po from which the hull is built are copies of like elements' compounds, so a missing competing phase is likelier than usual.", "Without spin–orbit coupling, the gap in r²SCAN+rVV10 of a compound of Pb, Bi or Po can be far wider than the real one, as it is in PbTe and Bi₂Te₃.", "With spin–orbit coupling a gap in r²SCAN+rVV10 is usually too narrow, so it needn't be nearer the real one than the gap without.", "r²SCAN+rVV10 can choose the wrong magnetic order, or give one to a crystal that really has none."], "structure": {"cell": {"a": 8.06, "b": 15.543, "c": 7.279}, "sites": [["Cs", "8j", 0.1717, 0.3557, 0], ["Mn", "4a", 0, 0, 0.25], ["Po", "8j", 0.1848, 0.1025, 0]], "relaxed_in": "r²SCAN+rVV10", "starting_structure": "a guess, made by putting other elements into another crystal's structure, with its cell estimated from like compounds, by learned potentials and a fit to DFT's volumes"}, "values": {"anisotropy_constant_MJ_per_m3": 0.28, "anisotropy_energy_meV_per_magnetic_atom": 0.39, "easy_axis": "a", "hard_axis": "c", "direction_is_clear_of_the_known_error": true, "orbital_moments_μB": {"spins along a": {"Mn": 0.077}, "spins along b": {"Mn": 0.074}}}, "ground_state": {"method": "r²SCAN+rVV10", "program": "dft", "energy_above_hull_meV_per_atom": 0, "magnetic_order": "antiferromagnetic"}, "notes_on_the_results": {"notes": ["In the calculated order, spins are opposed in all of the Mn–Mn pairs at 3.64 Å. The real crystal's pattern can be another.", "Spin–orbit coupling is added to the collinear state by second variation. In r²SCAN the spin moments within atomic spheres are Mn ±4.40 μB. Without spin–orbit coupling, and on a rough k-mesh, the gap is about 2.1 eV.", "The easiest direction is a. Spins along b cost 0.393 meV per magnetic atom more, and along c, the hardest, 0.698. The barrier between the first two is K = 0.276 MJ/m³, to within about 0.001 from the k-points and their smearing.", "In meV per magnetic atom, the energy along b less that along a is made of +0.392 from spin–orbit coupling in second variation and +0.001 from the dipolar fields between the atoms (without a sample's shape). Half the change in each element's spin–orbit energy is Cs −0.010, Mn +0.046, Po +0.337. That splits what two elements cause together equally between them, and would add up to the first part if second order were exact.", "Orbital moments are means over a site's atoms, projected on orthogonalised (Löwdin) atomic orbitals, in second variation, and positive where parallel to the atom's spin.", "The dipolar part is summed over the spin density of the run without spin–orbit coupling. It leaves out each atom's field on itself, taking an atom to be all the points that lie nearest to it. With touching spheres as the atoms, it would be +0.002 meV per magnetic atom, in place of +0.001.", "In its projected form, r²SCAN sees the spin density only along the direction that is being tested, so a tilt of the spins away from that direction has no exchange field.", "The finest k-mesh has 256 points, with a smearing of 0.05 eV. The directions are compared by their free energies at that smearing. The PAW data and the cutoff, of 528 eV, are the defaults of the DFT code."]}, "run_times": {"this_property": ["r²SCAN single point (10 atoms, 32 k-points, spin-polarised): 51 s on 4 vCPUs (Intel Xeon).", "NumPy and SciPy, dipolar sum over the spin density: 23 s on 4 vCPUs (Intel Xeon).", "r²SCAN single point with force-theorem magnetic anisotropy, continued from the converged state, 2 runs (10 atoms, 32 k-points, spin-polarised): 2.2 min and 5.8 min (256-point k-mesh for the non-self-consistent bands) on 4 vCPUs (Intel Xeon).", "Together these used 37 vCPU-minutes."]}}